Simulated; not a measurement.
{"formula": "CsLiPuBr5", "space_group": "C2/c", "property": "orbital make-up of the electronic states", "method": {"name": "r²SCAN+U (U = 1 eV on Pu), with Löwdin's projections of the states", "program": "dft", "known_error": "We haven't tested it with a U on an f shell, and without a U another choice of orbitals often changes a share by 10 to 60% of itself, and typically moves a centre by 0.1 eV, or by 0.3 for an early metal's d and 0.7 for a metal's p."}, "notes": ["The DFT code projects the states on free atoms' orbitals, made orthogonal by Löwdin's method, and our own script averages over energy, so counts and shares are approximate.", "A shell's centre is the mean energy of the middle 80% of its filled states, over all its element's atoms, and its marks are the means around their 10% and 90% points. Its count includes its share of the bonds, so a formally empty shell has one too.", "Energies are from the valence-band top, and states are counted down to −12 eV, or −17 for Cs 5p, Pu 6d and Br 4p. A shell may have gaps between its marks, so its centre is a mean and needn't be a level. Weight in a distant band can pull a mark far out, and the centre too.", "The U lowers the filled states of the shell that it acts on and raises the empty ones, so these figures depend on its size.", "In reality the 5f states of Pu are much changed by spin–orbit coupling and by correlation, which are left out, so their figures are only a rough guide.", "The shares of the highest filled and the lowest empty state are means over any states that are degenerate with them. Those within 0.3 eV can differ, since a flatter band nearby can outweigh that state.", "The rest of the states lies in shells that aren't named, such as most elements' outer s, or in no orbital, as between the atoms. Most metals' empty p shells aren't projected on, so their neighbours' counts and shares take in part of that weight.", "The empty d shell of Cs isn't projected on, so the other atoms' shares take in part of that weight.", "The d shell of Pu is wide enough to take in part of the neighbours' states, so its weight in the filled states can be too high.", "These states are calculated without spin–orbit coupling, which would split Br 4p and Cs 5p.", "The remaining notes are on the crystal's structure and ground state.", "With spin–orbit coupling a gap in r²SCAN+U is usually too narrow, so it needn't be nearer the real one than the gap without.", "r²SCAN+U can choose the wrong magnetic order, or give one to a crystal that really has none."], "caution": "The crystal's structure or ground state is in some doubt; see the notes after the results.", "values": {"filled_shells": {"Cs 5p": {"electrons_per_atom": 6.0, "centre_eV": -7.26, "lower_mark_eV": -7.3, "upper_mark_eV": -7.2}, "Pu 6d": {"electrons_per_atom": 1.8, "centre_eV": null, "lower_mark_eV": null, "upper_mark_eV": -1.8}, "Pu 5f": {"electrons_per_atom": 5.2, "centre_eV": -0.66, "lower_mark_eV": -1.9, "upper_mark_eV": -0.1}, "Br 4p": {"electrons_per_atom": 5.5, "centre_eV": -1.94, "lower_mark_eV": -2.9, "upper_mark_eV": -1.2}}, "shares_within_0.3_eV_of_the_valence_band_top_percent": {"Pu 5f": 89, "Br 4p": 10, "the rest": 1}, "shares_within_0.3_eV_of_the_conduction_band_bottom_percent": {"Pu 5f": 92, "Br 4p": 6, "the rest": 1}, "shares_of_the_highest_filled_state_percent": {"Pu 5f": 87, "Br 4p": 12, "the rest": 1}, "shares_of_the_lowest_empty_state_percent": {"Pu 5f": 94, "Br 4p": 4, "the rest": 1}, "other_spins_edge_below_the_valence_band_top_eV": 1.05, "other_spins_edge_above_the_conduction_band_bottom_eV": 1.7, "top_and_bottom_have_opposite_spins": false}, "structure": {"cell": {"a": 9.617, "b": 12.991, "c": 10.841, "beta": 112.43}, "sites": [["Cs", "4e", 0, 0.35, 0.25], ["Li", "4e", 0, 0.6941, 0.25], ["Pu", "4a", 0, 0, 0], ["Br", "4e", 0, 0.0771, 0.25], ["Br", "8f", 0.1028, 0.2024, 0.6034], ["Br", "8f", 0.1972, 0.4247, 0.9247]], "relaxed_in": "r²SCAN+U (U = 1 eV on Pu)", "starting_structure": "a calculated one from the Alexandria database"}, "ground_state": {"method": "r²SCAN+U", "program": "dft", "energy_above_hull_meV_per_atom": 40, "magnetic_order": "ferromagnetic", "kind_of_order_is_decided_in_this_method": false}, "notes_on_the_results": {"notes": ["Part of Pu 6d lies far down, among the s bands, which pull its lower mark down to −14.2 eV, and can pull its centre too, which comes out at −4.58 eV, so neither is given as a value.", "The highest energy at which Cs 5p holds most of the states is −7.20 eV, and the next band begins 3.20 eV above that.", "The remaining notes are on the crystal's structure and ground state.", "The ground state's moments on plutonium are the spins alone, without the orbital moments that spin–orbit coupling brings. The real moments on plutonium, and their order, may be quite different, or they may vanish.", "The magnetic order is undecided, since the lowest states are too close to rank with confidence.", "The electrons with a U may settle in several states, and this is the lowest that a search found in this cell."]}, "run_times": {"this_property": ["r²SCAN+U single point with density of states (16 atoms, 48 k-points, 384-point k-mesh for the density of states, spin-polarised): 3.1 min on 16 vCPUs (Intel Xeon)."]}}